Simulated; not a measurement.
{"formula": "SrCu4Au8", "space_group": "I4/mmm", "property": "Bader charges", "method": {"name": "r²SCAN, with Bader's analysis of the density", "program": "our DFT code", "known_error": "In our tests on over 100 crystals, our DFT code's and VASP's mean charges of an element differed by 0.01 e in the median, and by about 0.3 e at most, in perchlorates, where our DFT code's match a calculation with all the electrons."}, "notes": ["Sites are numbered by element in the order of the structure's list, and are given only where an element's atoms differ by 0.05 e or more.", "A Bader charge is not an oxidation state: in a salt it's usually smaller, and in an alloy it also counts how the atoms share the space.", "Our own script averages the atoms' charges, and gives any maximum of the density on a bond between two like atoms of a non-metal or metalloid to those atoms.", "Electrons between the atoms, as in an electride, count as an atom's unless the density has a maximum there.", "The values leave out spin–orbit coupling."], "values": {"mean_charges_e": {"Sr": 1.46, "Cu": 0.29, "Au": -0.33}, "charges_of_unlike_sites_e": {"Au1": -0.28, "Au2": -0.38}, "mean_basin_volumes_Å3": {"Sr": 16.6, "Cu": 11.7, "Au": 19.7}}, "structure": {"cell": {"a": 9.142, "c": 5.291}, "sites": [["Sr", "2a", 0, 0, 0], ["Cu", "8f", 0.25, 0.25, 0.25], ["Au", "8i", 0.3412, 0, 0], ["Au", "8j", 0.2772, 0.5, 0]], "relaxed_in": "r²SCAN", "starting_structure": "a calculated one from the Alexandria database"}, "ground_state": {"method": "r²SCAN", "program": "our DFT code", "energy_above_hull_meV_per_atom": 5, "magnetic_order": "none"}, "run_times": {"this_property": ["Our DFT code, r²SCAN single point with Bader charges (13 atoms, 384 k-points): 53 s on 4 vCPUs (Intel Xeon)."]}}